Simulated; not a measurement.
{"formula": "Nb4AuZnC2", "space_group": "P-6m2", "property": "Bader charges", "method": {"name": "r²SCAN, with Bader's analysis of the density", "program": "our DFT code", "known_error": "In our tests on over 100 crystals, our DFT code's and VASP's mean charges of an element differed by 0.01 e in the median, and by about 0.3 e at most, in perchlorates, where our DFT code's match a calculation with all the electrons."}, "notes": ["Sites are numbered by element in the order of the structure's list, and are given only where an element's atoms differ by 0.05 e or more.", "A Bader charge is not an oxidation state: in a salt it's usually smaller, and in an alloy it also counts how the atoms share the space.", "Our own script averages the atoms' charges, and gives any maximum of the density on a bond between two like atoms of a non-metal or metalloid to those atoms.", "Electrons between the atoms, as in an electride, count as an atom's unless the density has a maximum there.", "The values leave out spin–orbit coupling."], "values": {"mean_charges_e": {"Nb": 1.37, "Au": -1.04, "Zn": -0.63, "C": -1.91}, "charges_of_unlike_sites_e": {"Nb1": 1.27, "Nb2": 1.48}, "mean_basin_volumes_Å3": {"Nb": 13.5, "Au": 22.6, "Zn": 18.9, "C": 11.2}}, "structure": {"cell": {"a": 3.151, "c": 13.733}, "sites": [["Nb", "2g", 0, 0, 0.3395], ["Nb", "2h", "1/3", "2/3", 0.1654], ["Au", "1a", 0, 0, 0], ["Zn", "1d", "1/3", "2/3", 0.5], ["C", "2i", "2/3", "1/3", 0.253]], "relaxed_in": "r²SCAN", "starting_structure": "a calculated one from the Open Quantum Materials Database"}, "ground_state": {"method": "r²SCAN", "program": "our DFT code", "energy_above_hull_meV_per_atom": 52, "magnetic_order": "none"}, "run_times": {"this_property": ["Our DFT code, r²SCAN single point with Bader charges (8 atoms, 1,024 k-points): 29 s on 4 vCPUs (AMD EPYC)."]}}